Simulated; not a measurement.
{"formula": "MgCdTeSe", "space_group": "R3m", "property": "point defect", "of": {"defect": "Cd on Mg's site"}, "method": {"name": "r²SCAN+rVV10 supercell at one k-point, searched from several starting structures in PBEsol, corrected for its size, and set against HSE06's band edges", "program": "VASP 6.6.1, with our DFT code for the band edges and the permittivity, and pydefect 0.10.1 for the correction"}, "notes": ["Charges from +2 to −2 were calculated, in a supercell of 48 atoms whose images lie 11.7 Å apart. There, at one mean-value k-point, away from Γ, VASP relaxed 15 defect structures with PBEsol, and then, with r²SCAN+rVV10, the best at each charge that the defect held. A relaxation stops, often at its first step in the second functional, once it is predicted to gain under 4 meV more in the first or 8 meV in the second, and that gain is counted. One that runs out of steps may have up to 50 meV left. The size correction (after Kumagai and Oba) uses a static permittivity of 8.5.", "An electron that might trap itself beside it wasn't sought. Only the nearest neighbours are listed, so longer bonds may be left out.", "The remaining notes are on the crystal's structure and ground state.", "The gap in r²SCAN+rVV10 is typically 20 to 30% too narrow, by our tests.", "With spin–orbit coupling a gap in r²SCAN+rVV10 is usually too narrow, so it needn't be nearer the real one than the gap without."], "caution": "Some of these results are doubtful; see the notes after them.", "values": {"host_band_gap_eV": 1.83, "stable_charges": [0], "transition_levels": [], "formation_energy_with_fermi_level_at_valence_band_top_eV": {"0": -0.2}, "formation_energy_with_fermi_level_in_mid_gap_eV": -0.2, "growth_for_these_energies": {"favours_the_defect": "most", "chemical_potentials_from_elements_at_0_K_eV": {"Cd": 0.0, "Mg": -1.49}, "in_equilibrium_with": ["the phases into which the crystal would decompose, in its place", "solid MgSe from the Materials Project", "solid CdSe from the Materials Project"]}, "opposite_growth": {"chemical_potentials_from_elements_at_0_K_eV": {"Cd": 0.0, "Mg": -1.02}, "in_equilibrium_with": ["the phases into which the crystal would decompose, in its place", "solid CdTe from the Materials Project", "solid MgTe from the Materials Project"], "adds_to_formation_energy_eV": 0.47}}, "structure": {"cell": {"a": 4.409, "c": 21.656}, "sites": [["Mg", "3a", 0, 0, 0], ["Cd", "3a", 0, 0, 0.4864], ["Te", "3a", 0, 0, 0.8709], ["Se", "3a", 0, 0, 0.364]], "relaxed_in": "r²SCAN+rVV10", "starting_structure": "a calculated one from the Alexandria database"}, "ground_state": {"method": "r²SCAN+rVV10", "program": "our DFT code", "energy_above_hull_meV_per_atom": 72, "magnetic_order": "none"}, "notes_on_the_results": {"notes": ["Its formation energy is below zero at every Fermi level, so either the crystal takes up this defect in bulk, or a competing phase that would limit it isn't listed.", "Aligned by the mean electrostatic potential, HSE06's valence-band top lies 0.24 eV below r²SCAN+rVV10's, and its conduction-band bottom 0.10 eV above r²SCAN+rVV10's, whose gap is 1.48 eV with the supercell's settings. These values leave out spin–orbit coupling, which narrows the ground state's gap by 0.26 eV. Unless it is said below, a deep level stays put while those edges move, so its depth changes by that edge's shift.", "The defect is neutral at every Fermi level, with no level in the gap.", "At a charge of 0, it has 3 Se at 2.71 Å and 1 Te at 2.84 Å, where Mg had 3 Se at 2.63 Å and 1 Te at 2.80 Å.", "These energies put the crystal 72 meV per atom above its competing phases of other formulas, so it is taken as level with them, which narrows the chemical potentials' range or fixes them.", "No growth is in equilibrium with so unstable a crystal. Its own atoms' chemical potentials are on average 0.07 eV higher than those that are used, and one element's may be many times that, which would shift the formation energies, but not the levels."], "on_the_method": {"known_error": "This sort of defect wasn't checked systematically, but donors' levels deeper than 0.1 eV were 0.4 eV from measured ones on average, and anion vacancies' 0.6 eV; formation energies were 0.5 eV off for Schottky and Frenkel pairs, nearly all in halides, and a like calculation of neutral oxygen vacancies was 0.8 eV off."}}, "run_times": {"this_property": ["Our DFT code, r²SCAN single point, 2 runs (4 atoms): 7 s (108 k-points) and 10 s (338 k-points) on 4 vCPUs (AMD EPYC).", "Our DFT code, r²SCAN single point with band energies, 2 runs (4 atoms, 108 k-points): 6 s (bands at 3 k-points) and 11 s (bands at 68 k-points) on 4 vCPUs (AMD EPYC).", "Our DFT code, HSE06 single point (4 atoms, 108 k-points): 18 s on 16 vCPUs (AMD EPYC).", "Our DFT code, r²SCAN single point with band energies (4 atoms, 196 k-points, bands at 4 k-points): 11 s on 4 vCPUs (Intel Xeon Platinum 8124M).", "Our DFT code, r²SCAN DFPT Γ-point phonons, permittivity and Born charges with their ground state (4 atoms, 108 k-points, 256-point k-mesh for the density and further k-points of its own for the field's response): 78 s on 4 vCPUs (Intel Xeon 6975P-C).", "pydefect, finite-size charge corrections, 12 runs: 2 s each on 4 vCPUs, summing to 24 s.", "Its runs, timed or not, include those on the perfect crystal, and any on an element, but not those behind its hull of competing phases."]}}